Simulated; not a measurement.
{"formula": "SiC", "crystal": "4H-SiC", "space_group": "P6_3mc", "property": "how much a point defect lowers the lattice thermal conductivity", "of": {"defect": "Zn on C's site", "site": "2b (0.3333, 0.6667, 0.4381)", "charge": 1, "unpaired_electrons": 3, "guest's_distance_from_that_site_in_r²SCAN_Å": 0.01, "masses_amu": {"Zn": 65.4, "C": 12.0}, "1e20_per_cm3_as_percent_of_the_atoms": 0.1}, "series": ["Defects on C's site in 4H-SiC, at a charge of +1, as scatterers of heat", "Zn on C's site in 4H-SiC, at each charge, as a scatterer of heat", "Zn on C's site in different crystals, at a charge of +1, as a scatterer of heat"], "method": {"programs": "VASP 6.6.1 for the forces, phono3py 4.13 for three-phonon scattering and the Boltzmann equation, FourPhonon 1.3 for four-phonon scattering, and our own scripts for the sum over the three lowest branches, isotope scattering (by Tamura's formula), relaxations, force constants and T-matrix", "steps": ["The defect's spin and starting structure were taken from a separate search of ours in VASP, among several structures. By that search's energies in r²SCAN, set against HSE06's band edges, this is its stable charge for Fermi levels from 1 to 1.72 eV above the valence-band top, in a gap of 3.14 eV.", "It was relaxed in r²SCAN in supercells of 72 and 256 sites, and from r²SCAN's structure in HSE06 and in PBEsol in 72, each at that method's own lattice constants, in a uniform background charge, with its spin held. Since one k-point can distort a defect in the small supercell, r²SCAN relaxed it there with 3 symmetric ones, and the force that one alone then leaves was taken out of the other two methods' relaxations. Its distances and stretching constants are given for the large supercell in r²SCAN, and for the small one in the other two. ", "In each of those, force constants were calculated for the guest and its first neighbours, and for any far-moved or spin-bearing atoms and their neighbours, by moves of ±0.02 Å, with symmetry used for equivalent atoms. In r²SCAN's small supercell that was done for the nearest 17 atoms, out to about the second neighbours, and every method takes the outer ones' part from there. HSE06 and PBEsol take the change from the small supercell to the large one from r²SCAN. Further out, to about 8 Å, the change in the force constants comes from the defect's strain and the pure crystal's third-order constants.", "Each phonon's rate of scattering is the T-matrix's, which holds to all orders for one defect in an endless crystal (after Mingo and others, 2010). It's averaged over the defect's orientations, multiplied by the concentration, and added to the phonon's other rates. A rate that is given for a frequency is a weighted mean over the phonons within about 12% of it, each scaled to it as the fourth power (or within about 20% and as the square, for the pure crystal's). So near a sharp resonance it can be far from the rate at that very frequency. Mass and bonds interfere, so their separate parts don't add up to the whole. A resonance here is a frequency at which one scattering channel's phase shift rises through an odd multiple of π/2, where that channel scatters as strongly as it can. It may be sharp or very broad, and is counted only if the shift goes on by at least 0.1π before it falls back. The shifts are found with the crystal's spectrum smoothed over about 0.2% of its highest frequency, so a resonance that needs a sharper feature of that spectrum, such as a flat band's edge, isn't counted. In 200 tests on coarser grids of frequencies and wavevectors, 96% gave the same result within 3%. In the others the lowest resonance moved by up to 60%, or was found on only one grid.", "The pure crystal was relaxed in each method, at 0 K and with no thermal expansion. HSE06's was relaxed in r²SCAN with the hybrid's change in the forces and stress added, as found in a supercell of 72 atoms.", "Its harmonic force constants come from moving each atom by ±0.02 Å, in r²SCAN in a supercell of 256 atoms. HSE06's and PBEsol's are those, plus the method's own difference from r²SCAN in 72 atoms. Each supercell has one k-point, away from Γ, and a cutoff of 420 eV. The dipoles' long-range part has VASP's Born charges in PBEsol, and the electronic permittivity in r²SCAN from our DFT code. It's multiplied by 1.02 in HSE06 and 0.92 in PBEsol, as fitted to their distant force constants.", "Its third- and fourth-order constants were fitted to the forces in small, randomly shaken supercells, in r²SCAN and in PBEsol. HSE06 has no fit of its own. It takes r²SCAN's, with the third order multiplied by 1.03, the ratio of the two methods' cubic forces in one shaken supercell.", "The conductivity is the lattice's alone, with three-phonon, four-phonon and natural isotope scattering, and is a mean over directions unless one is named. Relaxation times were summed over a mesh of 3,703 wavevectors, except in the three lowest branches, which our own script summed over 6,000 distinct ones that crowd towards Γ. There the three- and four-phonon rates are interpolated, with the three-phonon ones near Γ calculated on meshes two and four times as fine. For longer waves than were calculated, both are taken to fall as the square of the frequency. What the full solution of the Boltzmann equation adds to the relaxation times' result was taken from a mesh of 1,125 wavevectors, and the tunnelling between branches was added."], "known_error": "This method missed our pass mark against measurements at 300 K. For 11 impurities that give few free carriers, r²SCAN's added thermal resistivity is typically off by a factor of 1.6, either way, where the mark was 1.5. The worst three are off by 2.5 to 3, and the conductivity itself typically by 22%. Of 21 pairs of their samples that differ clearly, 15 are in the right order. A twelfth impurity gave no result. It's much worse for dopants that give free carriers. For five in Si, 3C-SiC and GaN, the measured added resistivity is typically four times r²SCAN's, and can be far more, probably because the carriers' own scattering is left out. So these values aren't those of a crystal with that many free carriers. The change in the force constants is cut off beyond the nearest atoms, in every method alike. Against r²SCAN's own forces for a frozen sound wave, on ten dopants, that put the bonds' part of the scattering off by about 10% in the middle of the acoustic band, and by a typical factor of 1.5 (2.7 at worst) at the lowest frequencies tested, either way. Against published calculations of 12 defects, r²SCAN's added resistivity is within 40% for nine. For three shallow dopants it's about two to four times smaller than theirs, which we haven't explained."}, "results": {"r²SCAN": {"mean_conductivity_at_300_K_without_free_carriers_W_per_m_K": {"pure": 412, "1e17 per cm³": 408, "1e18 per cm³": 384, "1e19 per cm³": 305, "1e20 per cm³": 160, "1e21 per cm³": 54.7}, "defects_per_cm3_that_lower_it_by": {"a tenth": 1.8e+18, "half": 4.9e+19}, "with_1e20_defects_per_cm3": {"fall_at_300_K_percent": 61, "added_thermal_resistivity_at_300_K_m_K_per_kW": 3.8, "conductivity_at_300_K_with_part_of_the_scattering_W_per_m_K": {"the change of mass alone": 202, "the change of the bonds alone": 218}, "other_conductivities_W_per_m_K": {"across c, at 300 K": {"pure": 438, "with_defects": 163}, "along c, at 300 K": {"pure": 360, "with_defects": 152}, "at 200 K": {"pure": 898, "with_defects": 251}, "at 400 K": {"pure": 260, "with_defects": 121}, "at 600 K": {"pure": 150, "with_defects": 84.5}, "with boundaries that limit free paths to 20 nm, at 300 K": {"pure": 32.1, "with_defects": 24.3}, "with boundaries that limit free paths to 100 nm, at 300 K": {"pure": 93.8, "with_defects": 50.3}, "with boundaries that limit free paths to 1000 nm, at 300 K": {"pure": 233, "with_defects": 83.5}}, "below_which_half_of_the_heat_is_carried_by_relaxation_times_at_300_K": {"frequency_THz": {"pure": 5.1}, "free_path_nm": {"pure": 700}}, "mean_scattering_rates_of_phonons_at_300_K_per_ns": {"2 THz": {"by_the_defects": 0.74, "by_their_mass_alone": 0.29, "by_their_bonds_alone": 0.23, "in_the_pure_crystal": 1.9}, "3 THz": {"by_the_defects": 9.1, "by_their_mass_alone": 1.8, "by_their_bonds_alone": 1.3, "in_the_pure_crystal": 6.6}, "4 THz": {"by_the_defects": 420, "by_their_mass_alone": 7.8, "by_their_bonds_alone": 5.0, "in_the_pure_crystal": 6.6}, "6 THz": {"by_the_defects": 60, "by_their_mass_alone": 120, "by_their_bonds_alone": 150, "in_the_pure_crystal": 22}, "8 THz": {"by_the_defects": 110, "by_their_mass_alone": 130, "by_their_bonds_alone": 130, "in_the_pure_crystal": 30}, "12 THz": {"by_the_defects": 120, "by_their_mass_alone": 57, "by_their_bonds_alone": 100, "in_the_pure_crystal": 100}}}, "lowest_resonance": {"frequency_THz": 4.2}, "the_guest's_neighbours": [{"to": "3 Si", "distance_Å": 2.19, "stretching_constant_eV_per_Å2": 11.4}, {"to": "1 Si", "distance_Å": 2.2, "stretching_constant_eV_per_Å2": 10.5}], "C's_neighbours_in_the_pure_crystal": [{"to": "3 Si", "distance_Å": 1.88, "stretching_constant_eV_per_Å2": 10.3}, {"to": "1 Si", "distance_Å": 1.89, "stretching_constant_eV_per_Å2": 9.6}], "principal_stiffnesses_against_moving_that_atom_alone_eV_per_Å2": {"Zn": [15.9, 16.6, 16.6], "C in the pure crystal": [25.0, 25.5, 25.5]}}, "HSE06": {"mean_conductivity_at_300_K_without_free_carriers_W_per_m_K": {"pure": 454, "1e17 per cm³": 448, "1e18 per cm³": 420, "1e19 per cm³": 328, "1e20 per cm³": 164, "1e21 per cm³": 54.3}, "defects_per_cm3_that_lower_it_by": {"a tenth": 1.6e+18, "half": 4.2e+19}, "with_1e20_defects_per_cm3": {"fall_at_300_K_percent": 64, "added_thermal_resistivity_at_300_K_m_K_per_kW": 3.9, "conductivity_at_300_K_with_part_of_the_scattering_W_per_m_K": {"the change of mass alone": 214, "the change of the bonds alone": 219}, "other_conductivities_W_per_m_K": {"across c, at 300 K": {"pure": 482, "with_defects": 168}, "along c, at 300 K": {"pure": 396, "with_defects": 156}, "at 200 K": {"pure": 973, "with_defects": 250}, "at 400 K": {"pure": 287, "with_defects": 126}, "at 600 K": {"pure": 165, "with_defects": 89.3}, "with boundaries that limit free paths to 20 nm, at 300 K": {"pure": 33.0, "with_defects": 24.7}, "with boundaries that limit free paths to 100 nm, at 300 K": {"pure": 98.2, "with_defects": 51.6}, "with boundaries that limit free paths to 1000 nm, at 300 K": {"pure": 251, "with_defects": 85.4}}, "below_which_half_of_the_heat_is_carried_by_relaxation_times_at_300_K": {"frequency_THz": {"pure": 5.1}, "free_path_nm": {"pure": 820}}, "mean_scattering_rates_of_phonons_at_300_K_per_ns": {"2 THz": {"by_the_defects": 0.86, "by_their_mass_alone": 0.29, "by_their_bonds_alone": 0.28, "in_the_pure_crystal": 1.8}, "3 THz": {"by_the_defects": 13, "by_their_mass_alone": 1.8, "by_their_bonds_alone": 1.6, "in_the_pure_crystal": 6.0}, "4 THz": {"by_the_defects": 630, "by_their_mass_alone": 7.8, "by_their_bonds_alone": 6.7, "in_the_pure_crystal": 5.9}, "6 THz": {"by_the_defects": 54, "by_their_mass_alone": 120, "by_their_bonds_alone": 260, "in_the_pure_crystal": 20}, "8 THz": {"by_the_defects": 110, "by_their_mass_alone": 120, "by_their_bonds_alone": 130, "in_the_pure_crystal": 30}, "12 THz": {"by_the_defects": 120, "by_their_mass_alone": 56, "by_their_bonds_alone": 110, "in_the_pure_crystal": 91}}}, "lowest_resonance": {"frequency_THz": 4.0}, "the_guest's_neighbours": [{"to": "3 Si", "distance_Å": 2.19, "stretching_constant_eV_per_Å2": 11.8}, {"to": "1 Si", "distance_Å": 2.2, "stretching_constant_eV_per_Å2": 10.9}], "C's_neighbours_in_the_pure_crystal": [{"to": "3 Si", "distance_Å": 1.88, "stretching_constant_eV_per_Å2": 10.8}, {"to": "1 Si", "distance_Å": 1.89, "stretching_constant_eV_per_Å2": 10.1}], "principal_stiffnesses_against_moving_that_atom_alone_eV_per_Å2": {"Zn": [15.5, 16.0, 16.0], "C in the pure crystal": [25.8, 26.3, 26.3]}}, "PBEsol": {"mean_conductivity_at_300_K_without_free_carriers_W_per_m_K": {"pure": 415, "1e17 per cm³": 410, "1e18 per cm³": 382, "1e19 per cm³": 298, "1e20 per cm³": 150, "1e21 per cm³": 50.4}, "defects_per_cm3_that_lower_it_by": {"a tenth": 1.5e+18, "half": 4.2e+19}, "with_1e20_defects_per_cm3": {"fall_at_300_K_percent": 64, "added_thermal_resistivity_at_300_K_m_K_per_kW": 4.3, "conductivity_at_300_K_with_part_of_the_scattering_W_per_m_K": {"the change of mass alone": 197, "the change of the bonds alone": 199}, "other_conductivities_W_per_m_K": {"across c, at 300 K": {"pure": 440, "with_defects": 153}, "along c, at 300 K": {"pure": 363, "with_defects": 143}, "at 200 K": {"pure": 888, "with_defects": 228}, "at 400 K": {"pure": 262, "with_defects": 115}, "at 600 K": {"pure": 151, "with_defects": 81.2}, "with boundaries that limit free paths to 20 nm, at 300 K": {"pure": 31.6, "with_defects": 23.7}, "with boundaries that limit free paths to 100 nm, at 300 K": {"pure": 92.0, "with_defects": 48.8}, "with boundaries that limit free paths to 1000 nm, at 300 K": {"pure": 230, "with_defects": 80.0}}, "below_which_half_of_the_heat_is_carried_by_relaxation_times_at_300_K": {"frequency_THz": {"pure": 4.9}, "free_path_nm": {"pure": 850}}, "mean_scattering_rates_of_phonons_at_300_K_per_ns": {"2 THz": {"by_the_defects": 1.1, "by_their_mass_alone": 0.34, "by_their_bonds_alone": 0.34, "in_the_pure_crystal": 2.2}, "3 THz": {"by_the_defects": 20, "by_their_mass_alone": 2.1, "by_their_bonds_alone": 2.0, "in_the_pure_crystal": 6.0}, "4 THz": {"by_the_defects": 550, "by_their_mass_alone": 9.8, "by_their_bonds_alone": 8.8, "in_the_pure_crystal": 5.8}, "6 THz": {"by_the_defects": 55, "by_their_mass_alone": 150, "by_their_bonds_alone": 260, "in_the_pure_crystal": 23}, "8 THz": {"by_the_defects": 120, "by_their_mass_alone": 92, "by_their_bonds_alone": 130, "in_the_pure_crystal": 35}, "12 THz": {"by_the_defects": 130, "by_their_mass_alone": 59, "by_their_bonds_alone": 110, "in_the_pure_crystal": 100}}}, "lowest_resonance": {"frequency_THz": 3.8}, "the_guest's_neighbours": [{"to": "3 Si", "distance_Å": 2.19, "stretching_constant_eV_per_Å2": 11.2}, {"to": "1 Si", "distance_Å": 2.2, "stretching_constant_eV_per_Å2": 10.3}], "C's_neighbours_in_the_pure_crystal": [{"to": "3 Si", "distance_Å": 1.88, "stretching_constant_eV_per_Å2": 10.4}, {"to": "1 Si", "distance_Å": 1.9, "stretching_constant_eV_per_Å2": 9.7}], "principal_stiffnesses_against_moving_that_atom_alone_eV_per_Å2": {"Zn": [14.6, 15.2, 15.3], "C in the pure crystal": [23.9, 24.5, 24.5]}}}, "agreement": "At 300 K, 1e20 of these defects per cm³ lower the mean conductivity by 61% in r²SCAN, 64% in HSE06 and 64% in PBEsol. So the methods agree closely on the added resistivity, whose largest value is 1.11 times the smallest. Beside that of the C that it replaces, the guest's mean stiffness is 35% lower in r²SCAN, 39% lower in HSE06 and 38% lower in PBEsol. In every method the changes of mass and of the bonds scatter about equally. The lowest resonance is at 4.2 THz in r²SCAN, 4.0 THz in HSE06 and 3.8 THz in PBEsol.", "structure": {"host": {"cell_in_Å": {"r²SCAN": {"a": 3.076, "c": 10.071}, "HSE06": {"a": 3.069, "c": 10.048}, "PBEsol": {"a": 3.079, "c": 10.08}}, "sites_in_r²SCAN": [["Si", "2a", 0.0, 0.0, 0.0], ["Si", "2b", 0.3333, 0.6667, 0.25], ["C", "2a", 0.0, 0.0, 0.1874], ["C", "2b", 0.3333, 0.6667, 0.4381]], "starting_structure": "a calculated one from the Alexandria database"}, "the_guest's_place_in_r²SCAN_as_fractions_of_the_cell": [0.333, 0.667, 0.437], "nearby_atoms_in_r²SCAN_in_Å_from_the_guest_with_x_along_a_and_y_in_the_plane_of_a_and_b": [["Zn", 0.0, 0.0, 0.0], ["Si", 0.0, -2.06, 0.75], ["Si", -1.78, 1.03, 0.75], ["Si", 1.78, 1.03, 0.75], ["Si", 0.0, 0.0, -2.2], ["C", -1.57, 2.71, 0.01], ["C", 1.57, -2.71, 0.01], ["C", -3.13, 0.0, 0.01], ["C", -1.57, -2.71, 0.01], ["C", 3.14, 0.0, 0.01], ["C", 1.57, 2.72, 0.01], ["C", 0.0, -1.82, -2.57], ["C", -1.57, 0.91, -2.57], ["C", 1.57, 0.91, -2.57], ["C", 0.0, -1.81, 2.59], ["C", -1.57, 0.9, 2.59], ["C", 1.57, 0.9, 2.59]]}, "notes": {"on all the methods": ["These values are for this defect alone, spread at random, with no clusters or precipitates. The higher concentrations may be far more than the crystal can dissolve.", "A charged defect comes with free carriers or with other defects that balance its charge, and their own scattering is left out, as is any heat that carriers conduct. For a shallow dopant, the free carriers can scatter more than the dopant does.", "The charge's pull on the ions is included only within the supercell. In 16 tests in r²SCAN, carrying it on to 11 Å by Coulomb's law typically raised the added resistivity by about 10% (from −4 to +21%), so it's probably a little low here, unless other charges screen that pull. The rates at the lowest frequencies typically rose by half, and at most nearly threefold, while some others fell. In 56 more tests it moved the lowest resonance by over 10% in about a tenth, and at most by a factor of two.", "Scattering by the defect's spin, or by its hopping between equivalent distortions, is left out.", "In r²SCAN the defect has less symmetry in the small supercell than in the large one. So where HSE06 and PBEsol split neighbours or stiffnesses that are alike in r²SCAN, that's probably their small supercell's doing.", "Spin–orbit coupling is left out.", "In r²SCAN, the added resistivity at 1e20 per cm³ changes by 3.4% without the finest mesh of wavevectors, by relaxation times, and by 0.72% if the second neighbours' own force constants come from the strain alone.", "In the small supercell, one k-point leaves a force of up to 0.17 eV/Å in r²SCAN on the structure that was relaxed with several. So the defect feels its periodic images strongly there, and the other methods' differences from r²SCAN are less sure.", "The pure crystal's own force constants and scattering rates were calculated once beforehand, in 392 core-hours, which the runs below leave out.", "VASP prints its BRMIX warning once in a charged cell's first, rough run, since that starts from neutral atoms' density. That one is harmless."]}, "run_times": ["r²SCAN relaxation in VASP, 3 runs (72 to 256 atoms): 1,052 to 6,086 s each on 32 vCPUs (AMD EPYC, Intel Xeon).", "r²SCAN relaxation in VASP (72 atoms): 334 s on 16 vCPUs (Intel Xeon).", "r²SCAN force constants in VASP, 3 runs (72 atoms): 428 to 1,632 s each on 16 vCPUs (AMD EPYC).", "the change in the force constants, and the supercell's stability, 4 runs: 1 to 2 s each on 4 vCPUs (AMD EPYC).", "r²SCAN force constants in VASP, 3 runs (256 atoms): 2,549 to 8,354 s each on 32 vCPUs (AMD EPYC, Intel Xeon).", "the T-matrix, and the Boltzmann equation in phono3py, 3 runs: 293 to 394 s each on 16 vCPUs (AMD EPYC).", "the scattering's phase shifts, for any resonances, 3 runs: 75 to 81 s each on 16 vCPUs (Intel Xeon).", "HSE06 relaxation in VASP (72 atoms): 563 s on 16 vCPUs (AMD EPYC).", "HSE06 single point, with the orbitals' phases, in VASP (72 atoms): 475 s on 16 vCPUs (AMD EPYC).", "HSE06 force constants in VASP, 3 runs (72 atoms): 1,319 to 2,255 s each on 16 vCPUs (AMD EPYC, Intel Xeon).", "PBEsol relaxation in VASP (72 atoms): 188 s on 16 vCPUs (AMD EPYC).", "PBEsol force constants in VASP (72 atoms): 945 s on 16 vCPUs (AMD EPYC)."]}